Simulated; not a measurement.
{"formula": "Na2CuMnO4", "space_group": "P2/m", "property": "refractive index and optical absorption", "method": {"name": "r²SCAN+U by independent particles, moved to HSE06's gap, without excitons, local fields, phonons or spin–orbit coupling", "program": "dft", "known_error": "We have no test on magnets, and in our tests on 54 other crystals with direct gaps over 1.2 eV, it missed the refractive index measured below the gap by 3% on average."}, "notes": ["HSE06 can hold up moments and open a false gap in a compound that is really a metal, as many with one d electron or a mixed valence are.", "The onsets share the error of HSE06's gap. In our tests on 44 magnetic insulators of 3d metals, HSE06 missed the measured gap, mostly an edge of absorption, by 0.7 eV on average, and was usually too wide.", "The remaining notes are on the crystal's structure and ground state.", "r²SCAN binds monovalent Cu in oxides too weakly against divalent Cu and the metal, by about 0.1 eV for each Cu atom in our test against measurement. So it makes Cu₂O unstable against CuO and Cu, though the real one is stable.", "In our tests on oxides, the gap in r²SCAN with a U missed measured ones by 0.5 eV on average, and was about as often too wide as too narrow.", "r²SCAN+U can choose the wrong magnetic order, or give one to a crystal that really has none."], "caution": "Some of these results are doubtful; see the notes after them.", "structure": {"cell": {"a": 5.882, "b": 2.801, "c": 5.974, "beta": 116.74}, "sites": [["Na", "1a", 0, 0, 0], ["Na", "1f", 0, 0.5, 0.5], ["Cu", "1e", 0.5, 0.5, 0], ["Mn", "1g", 0.5, 0, 0.5], ["O", "2m", 0.3079, 0, 0.8032], ["O", "2n", 0.2723, 0.5, 0.3153]], "relaxed_in": "r²SCAN+U (U = 1.7 eV on Mn)", "starting_structure": "a calculated one from the Alexandria database"}, "values": {"refractive_index_at_long_wavelengths": 2.16, "electronic_permittivity": 4.66, "refractive_index_at_589_nm": 2.54, "refractive_index_at_589_nm_by_polarisation": {"at 8° from a": 2.19, "nearly perpendicular to the ab plane": 2.47, "along b": 2.93}, "birefringence_at_long_wavelengths": 0.66, "birefringence_at_589_nm": 0.739, "abbe_number": null, "onset_of_direct_absorption_at_1_per_μm_eV": 2.01, "onset_above_band_gap_eV": 0.06, "onset_of_direct_absorption_at_10_per_μm_eV": 2.31, "direct_absorption_at_589_nm_per_μm": 3.9, "efficiency_of_an_ideal_solar_cell_0.5_μm_thick_by_direct_absorption_percent": 21.9}, "ground_state": {"method": "r²SCAN+U", "program": "dft", "energy_above_hull_meV_per_atom": 42, "magnetic_order": "antiferromagnetic"}, "notes_on_the_results": {"notes": ["Every transition is moved up by 1.31 eV, which makes the least direct gap 1.98 eV, as in HSE06. The band gap in HSE06 is 1.94 eV, and without phonons nothing is absorbed between the two.", "The transition across r²SCAN+U's least direct gap is forbidden or nearly so: its Kane energy 2|p|²/m is under 0.01 eV. The first transition at that point whose mean Kane energy is 1 eV or more lies 2.24 eV higher.", "Some polarisation reaches 1 per μm at 2.00 eV, and at 2.15 eV all of them do, a spread of 0.15 eV. The first polarisation lies at 13° from c and the last nearly perpendicular to the bc plane, 71° apart.", "Up to 9 eV, the mean ε₂, smoothed by 0.1 eV, has 7 peaks, of which the lowest in energy and the most prominent are 2.4 at 2.4 eV, 6.9 at 4.2 eV, 4.6 at 6.3 eV and 3.4 at 7.6 eV.", "Light of 589 nm lies above the direct gap, so the index there is the real part of a complex one, which we haven't tested and which can change fast with the wavelength. The mean index doesn't rise from 656 nm to 486, where it is 2.40 and 2.09, so it has no Abbe number.", "Sunlight (AM1.5G) offers 15.9 mA/cm² above the band gap of 1.94 eV, of which a film 500 nm thick on a mirror, with no reflection at its front, absorbs 14.5. With only the radiative loss of a perfect absorber with that gap, a film's efficiency would be 21.9%. That is as uncertain as the absorption near the edge.", "The shift exceeds the gap that it corrects, so the strength of the absorption near the edge is uncertain. Where that absorption is strong, the index is uncertain too, even at long wavelengths. In a magnet one shift for all transitions is crude, and those within an ion's own shell, which colour many such crystals, are missing."]}, "run_times": {"this_property": ["HSE06 single point with band energies (16 atoms, 48 k-points, bands at 5 k-points, spin-polarised): 28 s on 16 vCPUs (AMD EPYC).", "r²SCAN+U single point with independent-particle optics (16 atoms, 240 k-points, 120-point k-mesh for the optics, 128 bands, k·p interpolation between the k-points, spin-polarised): 1.7 min on 16 vCPUs (Intel Xeon).", "r²SCAN+U single point with independent-particle optics (16 atoms, 240 k-points, 1 k-point for the optics, 31 empty bands, spin-polarised): 41 s on 16 vCPUs (Intel Xeon).", "Together these used 46 vCPU-minutes."]}}